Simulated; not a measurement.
{"formula": "AgVAsO6", "space_group": "C2/c", "property": "refractive index and optical absorption", "method": {"name": "r²SCAN by independent particles, moved to HSE06's gap, without excitons, local fields, phonons or spin–orbit coupling", "program": "dft", "known_error": "We have no test on magnets, and in our tests on 54 other crystals with direct gaps over 1.2 eV, it missed the refractive index measured below the gap by 3% on average."}, "notes": ["The onsets share the error of HSE06's gap. We have no test on such magnets, and in our tests on 44 magnetic insulators of 3d metals HSE06 missed the measured gap by 0.7 eV on average.", "The remaining notes are on the crystal's structure and ground state.", "r²SCAN can choose the wrong magnetic order, or give one to a crystal that really has none."], "caution": "Some of these results are doubtful; see the notes after them.", "structure": {"cell": {"a": 4.804, "b": 8.804, "c": 9.534, "beta": 92.13}, "sites": [["Ag", "4a", 0, 0, 0], ["V", "4e", 0, 0.3034, 0.25], ["As", "4e", 0, 0.631, 0.25], ["O", "8f", 0.1431, 0.4723, 0.3527], ["O", "8f", 0.1983, 0.2308, 0.8535], ["O", "8f", 0.1999, 0.156, 0.3621]], "relaxed_in": "r²SCAN", "starting_structure": "a calculated one from the Alexandria database"}, "values": {"refractive_index_at_long_wavelengths": 2.76, "electronic_permittivity": 7.67, "refractive_index_at_589_nm": 4.86, "refractive_index_at_589_nm_by_polarisation": {"along b": 3.56, "at 39° from a": 3.52, "at 41° from c": 7.48}, "birefringence_at_long_wavelengths": 0.44, "birefringence_at_589_nm": 3.967, "abbe_number": null, "onset_of_direct_absorption_at_1_per_μm_eV": 1.89, "onset_above_band_gap_eV": 0.07, "onset_of_direct_absorption_at_10_per_μm_eV": 2.06, "direct_absorption_at_589_nm_per_μm": 26, "efficiency_of_an_ideal_solar_cell_0.5_μm_thick_by_direct_absorption_percent": 23.8}, "ground_state": {"method": "r²SCAN", "program": "dft", "energy_above_hull_meV_per_atom": 73, "magnetic_order": "antiferromagnetic", "kind_of_order_is_decided_in_this_method": false}, "notes_on_the_results": {"notes": ["Every transition is moved up by 1.35 eV, which makes the least direct gap 1.89 eV, as in HSE06. The band gap in HSE06 is 1.82 eV, and without phonons nothing is absorbed between the two.", "The transition across r²SCAN's least direct gap is weak: its Kane energy 2|p|²/m is 0.09 eV, as a mean over polarisations. No transition at that point up to 3.0 eV higher has a mean Kane energy of 1 eV.", "Some polarisation reaches 1 per μm at 1.89 eV, and at 2.04 eV all of them do, a spread of 0.14 eV. The first polarisation lies along b and the last at 21° from c, 90° apart.", "Up to 9 eV, the mean ε₂, smoothed by 0.1 eV, has peaks of 16 at 2.2 eV, 8.6 at 4.5 eV and 4.3 at 8.3 eV.", "Light of 589 nm lies above the direct gap, so the index there is the real part of a complex one, which we haven't tested and which can change fast with the wavelength. The mean index doesn't rise from 656 nm to 486, where it is 3.70 and 2.39, so it has no Abbe number.", "The mean indices, the absorption, its onsets and the efficiency are from n and k averaged over the three principal polarisations, whose permittivities are the eigenvalues of the complex tensor. The electronic permittivity is the mean of those eigenvalues in the static limit, and so needn't be the mean index squared. At 589 nm the three polarisations have indices of 3.56, 3.57 and 7.46, and coefficients 4πk/λ of 18, 11 and 50 per μm. The principal polarisations aren't all linear here, so their indices differ from those of linear ones, which give the birefringence. The onsets that are given for single polarisations are for linear ones, which needn't be these. Where the polarisations differ much, a real film or powder can be far from their mean, depending on its grains' size and orientation.", "Sunlight (AM1.5G) offers 19.1 mA/cm² above the band gap of 1.82 eV, of which a film 500 nm thick on a mirror, with no reflection at its front, absorbs 17.0 by direct transitions. With only the radiative loss of a perfect absorber with that gap, a film's efficiency would be 23.8%. That is as uncertain as the absorption near the edge.", "The shift exceeds the gap that it corrects, so the strength of the absorption near the edge is uncertain. Where that absorption is strong, the index is uncertain too, even at long wavelengths. In a magnet one shift for all transitions is crude, and those within an ion's own shell, which colour many such crystals, are missing.", "The remaining notes are on the crystal's structure and ground state.", "The crystal's relaxation began in space group P-31c with 18 atoms in the primitive cell, and didn't keep that symmetry.", "The magnetic order is undecided, since the states that were compared may fill their orbitals differently.", "Against the structure on which the magnetic orders were first compared, the lowest one's relaxation strains the crystal by up to 3.3% and shifts atoms by up to 0.36 Å.", "Without a U, the gap in r²SCAN of a compound with moments on an open d shell can be several times too narrow."]}, "run_times": {"this_property": ["HSE06 single point with band energies (36 atoms, 20 k-points, bands at 10 k-points, spin-polarised): 3.1 min on 16 vCPUs (AMD EPYC).", "r²SCAN single point with independent-particle optics (36 atoms, 300 k-points, 280 bands, k·p interpolation between the k-points, spin-polarised): 5.2 min on 16 vCPUs (AMD EPYC).", "r²SCAN single point with independent-particle optics (36 atoms, 300 k-points, 1 k-point for the optics, 65 empty bands, spin-polarised): 1.8 min on 16 vCPUs (AMD EPYC).", "Together these used 2.7 vCPU-hours."]}}